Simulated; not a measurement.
{"formula": "C10H16MoN6", "space_group": "P-1", "property": "effective masses", "method": {"name": "r²SCAN+rVV10 without spin–orbit coupling or phonons, as the bare bands' conductivity masses, averaged over each edge's carriers at 300 K", "program": "The DFT code and BoltzTraP2 26.3.1"}, "notes": ["A carrier's mass is the harmonic mean over directions.", "The distance to the next band is the least at one k-point, among the states within 0.1 eV of the edge.", "A density-of-states mass gives the effective density of states at 300 K, and can lie under the conductivity mass where a band isn't parabolic.", "Values are capped at 50 mₑ. A heavier mass is only rough, and the interpolation's noise can make it far too light.", "Coordinates of k are in the reciprocal axes of the conventional cell."], "caution": "Some of these results are doubtful; see the notes after them.", "structure": {"cell": {"a": 7.182, "b": 8.2, "c": 10.488, "alpha": 106.12, "beta": 104.76, "gamma": 99.05}, "sites": [["Mo", "2i", 0.1252, 0.004, 0.465], ["C", "2i", 0.0262, 0.2319, 0.8814], ["C", "2i", 0.0227, 0.5967, 0.7443], ["C", "2i", 0.1147, 0.2779, 0.2721], ["C", "2i", 0.1148, 0.7705, 0.6276], ["C", "2i", 0.2326, 0.2286, 0.7556], ["C", "2i", 0.2408, 0.2626, 0.9776], ["C", "2i", 0.3343, 0.6072, 0.6592], ["C", "2i", 0.4001, 0.7425, 0.5916], ["C", "2i", 0.4554, 0.7347, 0.1088], ["C", "2i", 0.4639, 0.7563, 0.2616], ["N", "2i", 0.0415, 0.1817, 0.7396], ["N", "2i", 0.0615, 0.2019, 0.3731], ["N", "2i", 0.1951, 0.6877, 0.7197], ["N", "2i", 0.2224, 0.8078, 0.5498], ["N", "2i", 0.323, 0.1899, 0.6604], ["N", "2i", 0.3571, 0.3122, 0.893], ["H", "2i", 0.0435, 0.5342, 0.3347], ["H", "2i", 0.0261, 0.6475, 0.0946], ["H", "2i", 0.0602, 0.5838, 0.848], ["H", "2i", 0.0789, 0.8697, 0.1059], ["H", "2i", 0.0867, 0.1748, 0.1716], ["H", "2i", 0.2712, 0.3469, 0.3095], ["H", "2i", 0.2677, 0.1409, 0.9959], ["H", "2i", 0.2751, 0.3648, 0.0784], ["H", "2i", 0.2593, 0.4776, 0.5801], ["H", "2i", 0.3287, 0.634, 0.031], ["H", "2i", 0.3865, 0.8533, 0.3028], ["H", "2i", 0.3928, 0.632, 0.2695], ["H", "2i", 0.4499, 0.6852, 0.5029], ["H", "2i", 0.4558, 0.5936, 0.7392], ["H", "2i", 0.4552, 0.8599, 0.0887], ["H", "2i", 0.4759, 0.1501, 0.3311]], "relaxed_in": "r²SCAN+rVV10", "starting_structure": "a measured one from the Crystallography Open Database"}, "values": {"electron_mass_mₑ": 1.9, "electron_masses_by_direction_mₑ": {"along a": 0.73, "at 16° from c": 8.4, "at 3° from the normal to the ac plane": 19}, "electron_density_of_states_mass_mₑ": 3.0, "effective_density_of_conduction_states_at_300_K_per_cm3": 1.3e+20, "conduction_bottom_at": "zone-boundary point k = (−0.5, 0.5, 0.5)", "distance_to_the_next_conduction_band_eV": 0.27, "hole_mass_mₑ": 15, "hole_masses_by_direction_mₑ": {"at 6° from [111]": 7.5, "at 12° from [1−11]": 18, "at 20° from [10−1]": "over 50"}, "hole_density_of_states_mass_mₑ": 9.6, "effective_density_of_valence_states_at_300_K_per_cm3": 7.5e+20, "valence_top_at": "zone-boundary point k = (−0.5, 0.5, 0.5)", "distance_to_the_next_valence_band_eV": 1.62}, "ground_state": {"method": "r²SCAN+rVV10", "program": "dft", "energy_above_hull_meV_per_atom": 215, "magnetic_order": "none"}, "notes_on_the_results": {"notes": ["Holes, whose edge lies at the zone-boundary point k = (−0.5, 0.5, 0.5): 7.47 mₑ at 6° from [111], 18.5 at 12° from [1−11] and 140 at 20° from [10−1], with a harmonic mean of 15.4. Their density-of-states mass, with all bands and valleys, is 9.64 mₑ. At the edge's own wavevector, the next band lies 1.74 eV lower. Among the states within 0.1 eV of the edge, that vertical distance falls to about 1.62 eV.", "The remaining notes are on the crystal's structure and ground state.", "In our tests on crystals of molecules, so narrow a gap in r²SCAN+rVV10 was typically 25 to 40% narrower than HSE06's."], "on_the_method": {"known_error": "We have no test on crystals of molecules or on bands as narrow as its holes', whose masses depend strongly on the functional, and whose real carriers often hop as small polarons."}}, "run_times": {"this_property": ["r²SCAN+rVV10 single point with band energies, 5 runs (66 atoms, 20 k-points): from 22 s (bands at 262 k-points) to 88 s (bands at 320 k-points) on 16 vCPUs, summing to 4.0 min.", "BoltzTraP2, band interpolation and Boltzmann transport (66 atoms, 3 bands, 550 irreducible k-points): 5 s on 4 vCPUs (AMD EPYC).", "Together these used 64 vCPU-minutes."]}}